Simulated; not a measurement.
{"formula": "NdScSi", "space_group": "I4/mmm", "property": "orbital make-up of the electronic states", "method": {"name": "r²SCAN, with Löwdin's projections of the states", "program": "our DFT code", "known_error": "In our tests on 61 crystals, our DFT code and VASP agreed within 0.05 eV on a centre and 1 point on a share nine times in ten, but another choice of orbitals often changes a share by 10 to 60% of itself, and typically moves a centre by 0.1 eV, or by 0.3 for an early metal's d and 0.7 for a metal's p."}, "notes": ["Our DFT code projects the states on free atoms' orbitals, made orthogonal by Löwdin's method, and our own script averages over energy, so counts and shares are approximate.", "A shell's centre is the mean energy of the middle 80% of its filled states, over all its element's atoms, and its marks are the means around their 10% and 90% points. Its count includes its share of the bonds, so a formally empty shell has one too.", "Energies are from the Fermi level, and states are counted down to −17 eV. A shell may have gaps between its marks, so its centre is a mean and needn't be a level. Weight in a distant band can pull a mark far out, and the centre too.", "Densities of states are of both spins, and are converged to about 5%, except beside narrow peaks and in dips. Those at the Fermi level are averaged over about 0.1 eV, so beside a steep edge they take in its tail.", "The rest of the states lies in shells that aren't named, such as most elements' outer s, or in no orbital, as between the atoms. Most metals' empty p shells aren't projected on, so their neighbours' counts and shares take in part of that weight.", "The d shells of Nd and Sc are wide enough to take in part of the neighbours' states, so their weight in the filled states and at the Fermi level can be too high.", "The remaining notes are on the crystal's structure and ground state.", "Nd is calculated as trivalent, with its 4f electrons held in the core, so their moment and levels are left out. Its PAW file is pslibrary's, regenerated with an added f projector that was set by agreement with VASP.", "r²SCAN can give a metal moments that are too large, or that the real one lacks, and can choose the wrong order."], "values": {"filled_shells": {"Nd 5d": {"electrons_per_atom": 2.2, "centre_eV": -1.6, "lower_mark_eV": -5.1, "upper_mark_eV": -0.3}, "Sc 3d": {"electrons_per_atom": 1.8, "centre_eV": -1.5, "lower_mark_eV": -4.4, "upper_mark_eV": -0.3}, "Si 3p": {"electrons_per_atom": 3.3, "centre_eV": -2.0, "lower_mark_eV": -3.3, "upper_mark_eV": -1.0}}, "states_at_the_fermi_level_per_eV_per_atom": 0.51, "mean_states_per_eV_per_atom_in_ranges_from_the_fermi_level": {"−1.5 to 0 eV": 0.73, "−0.3 to 0 eV": 0.5, "0 to 0.3 eV": 0.57, "0 to 1.5 eV": 0.85}, "shares_at_the_fermi_level_percent": {"Sc 3d": 52, "Nd 5d": 33, "Si 3p": 7, "the rest": 9}, "states_at_the_fermi_level_per_eV_per_atom_of_its_element": {"Nd 5d": 0.5, "Sc 3d": 0.8, "Si 3p": 0.1}}, "structure": {"cell": {"a": 4.295, "c": 15.926}, "sites": [["Nd", "4e", 0, 0, 0.1775], ["Sc", "4c", 0, 0.5, 0], ["Si", "4e", 0, 0, 0.379]], "relaxed_in": "r²SCAN", "starting_structure": "a calculated one from the Materials Project"}, "ground_state": {"method": "r²SCAN", "program": "our DFT code", "energy_above_hull_meV_per_atom": 0, "magnetic_order_without_4f_moments": "ferromagnetic"}, "notes_on_the_results": {"notes": ["Within 1.5 eV of the Fermi level the density of states, per eV and atom and averaged over about 0.1 eV, is highest (1.45) at +0.50 eV. It stays above half of that from +0.28 to +1.13 eV. Within 1.5 eV of the Fermi level it is lowest (0.45) at −0.15 eV."]}, "run_times": {"this_property": ["Our DFT code, r²SCAN single point with density of states (6 atoms, 9×9×9 k-mesh, 16×16×16 k-mesh for the density of states, spin-polarised): 40 s on 16 vCPUs (AMD EPYC)."]}}